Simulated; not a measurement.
{"formula": "Y2CoFeO6", "space_group": "C2/m", "property": "relaxed structure and formation energy", "method": {"name": "r²SCAN+U (U = 2.3 eV on Co and 2.5 eV on Fe)", "program": "dft", "known_error": "On oxides and halides with a U in our tests, it missed measured formation enthalpies by 0.03 eV per atom and volumes by 1% on average. Its competing phases and elements may have used any of our builds. Put on one zero, their energies agreed within 0.13 meV per atom in nine of ten, but about one magnetic run in fifty ended in another state."}, "notes": ["A learned potential took the relaxation's first steps, and DFT finished it. No distortion of lower symmetry was looked for, except any that an order of spins or orbitals brings, so the crystal may be unstable against one.", "The hull is built from a list of measured and predicted phases of these elements, in the same method. Most of those were relaxed by a learned potential and then loosely by DFT, which in a few left the potential's cell as it was.", "The energies of the metals with a U, and of O₂, F₂ and Cl₂, each have a shift that is fitted to measured formation enthalpies.", "A label such as O1 counts that element's sites, in the structure's order.", "The formation energy is relative to hcp Y (ferromagnetic in r²SCAN, unlike the real metal; the moments lower that metal by about 40 meV per Y atom), Co's fitted energy, Fe's fitted energy and O₂'s fitted energy.", "In our tests on oxides, the gap in r²SCAN with a U missed measured ones by 0.5 eV on average, and was about as often too wide as too narrow.", "r²SCAN+U can choose the wrong magnetic order, or give one to a crystal that really has none."], "values": {"formation_energy_eV_per_atom": -2.684, "energy_above_hull_meV_per_atom": 49, "band_gap_eV": 1.86, "gap_is_direct": false, "least_direct_gap_eV": 2.52, "density_g_per_cm3": 5.97, "volume_Å3_per_atom": 10.81, "magnetic_order": "ferromagnetic", "kind_of_order_is_decided_in_this_method": true, "net_moment_μB_per_formula_unit": 5.0, "dimensions_of_bonding": 3, "is_polar": false, "nearest_neighbours_Å": {"Co–O": 1.9, "Fe–O": 1.98, "Y–O": 2.22}, "neighbours": {"Y": "7 O (5 at 2.22 to 2.32 and 2 at 2.73 Å) [4 more O at 3.04 to 3.11 Å]", "Co": "6 O (4 at 1.90 and 2 at 1.96 Å) [CoO₆ octahedron, angles 87 to 93°]", "Fe": "6 O (4 at 1.98 and 2 at 2.01 Å) [FeO₆ octahedron, angles 86 to 94°]", "O1": "1 Co at 1.96 Å, 1 Fe at 2.01 Å and 3 Y (1 at 2.22 and 2 at 2.73 Å)", "O2": "1 Co at 1.90 Å, 1 Fe at 1.98 Å (Co–O–Fe 153°) and 2 Y at 2.31 and 2.32 Å"}, "shortest_distances_of_other_pairs_Å": {"Y–Co": 3.19, "Y–Fe": 3.21, "Y–Y": 3.62, "Co–Fe": 3.77}, "lowest_mixture_of_other_formulas": [{"formula": "YFeO3", "space_group": "Pnma", "share_of_atoms": 0.5, "formation_energy_eV_per_atom": -2.871, "structure_is_from": "the Materials Project"}, {"formula": "Co3O4", "space_group": "Fd-3m", "share_of_atoms": 0.233, "formation_energy_eV_per_atom": -1.309, "structure_is_from": "the Materials Project"}, {"formula": "Y2O3", "space_group": "Ia-3", "share_of_atoms": 0.167, "formation_energy_eV_per_atom": -3.96, "structure_is_from": "the Materials Project"}, {"formula": "Y2O2(O2)", "space_group": "C2/m", "share_of_atoms": 0.1, "formation_energy_eV_per_atom": -3.329, "structure_is_by_analogy": true}], "energy_above_that_mixture_meV_per_atom": 49}, "structure": {"cell": {"a": 9.249, "b": 5.297, "c": 5.357, "beta": 124.52}, "sites": [["Y", "4i", 0.2523, 0, 0.7722], ["Co", "2a", 0, 0, 0], ["Fe", "2d", 0, 0.5, 0.5], ["O", "4i", 0.2452, 0, 0.3504], ["O", "8j", 0.0604, 0.2468, 0.8158]], "relaxed_in": "r²SCAN+U (U = 2.3 eV on Co and 2.5 eV on Fe)", "before_relaxation": {"source": "a calculated one from the Alexandria database", "space_group": "R-3", "cell": {"a": 5.465, "c": 12.809}, "sites": [["Y", "6c", 0, 0, 0.2411], ["Co", "3a", 0, 0, 0], ["Fe", "3b", 0, 0, 0.5], ["O", "18f", 0.0119, 0.4155, 0.7509]]}}, "notes_on_the_results": {"notes": ["The crystal's relaxation began in space group R-3 with 10 atoms in the primitive cell, and didn't keep that symmetry.", "Through its 7 O, Y shares edges with 4 Y, 3 Co and 3 Fe, and corners with 2 Y, 1 Co and 1 Fe. Through its 6 O, Co shares edges with 6 Y, and corners with 2 Y and 6 Fe. Through its 6 O, Fe shares edges with 6 Y, and corners with 2 Y and 6 Co.", "Another structure of this formula, one built by analogy with a form of Sm₂CoFeO₆, in space group P2_1/c, lies 33 meV per atom below the crystal. That structure has a formation energy of −2.717 eV per atom and 11.1 Å³ per atom, and is listed with 20 atoms in its primitive cell. On its own mesh of k-points, that structure's gap is 1.5 eV in r²SCAN+U (a full calculation may find another magnetic order, and a gap that differs by about 1 eV).", "Occupations of the d shells' natural orbitals, out of 1 for each spin, with U = 2.3 eV on Co and 2.5 eV on Fe: Co, majority 1.00 × 2, 0.99, 0.38, 0.35 and minority 0.99 × 3, 0.28, 0.26; Fe, majority 1.00 × 3, 0.98 × 2 and minority 0.27 × 2, 0.11 × 2, 0.09.", "The band gap runs from the top of the valence bands at the zone-boundary point k = (1, 0, −0.5) in the majority spin to the bottom of the conduction bands at Γ in the other. The least direct gap within one spin lies at the zone-boundary point k = (0.5, 0.5, −0.5). Here k is in the reciprocal axes of the conventional cell."]}, "run_times": {"relaxation_and_ground_state": ["The learned potential PET-OMat, first guess at the structure, which DFT may not use (10 atoms): 9 s on 4 vCPUs (AMD EPYC).", "r²SCAN+U single point, 6 runs (10 atoms): from 4 s (98 k-points, light settings) to 1.9 min (7×7×7 k-mesh, spin-polarised) on 4 vCPUs, summing to 2.9 min.", "r²SCAN+U single point, 20 runs (spin-polarised): from 5 s (10 atoms, 98 k-points, light settings) to 5.4 min (40 atoms, 64 k-points, light settings) on 16 vCPUs (Intel Xeon), summing to 14 min.", "r²SCAN+U search for the lowest filling of the orbitals, 3 runs (10 atoms, 3×3×3 k-mesh, spin-polarised, light settings): 5 to 90 s each on 4 vCPUs, summing to 2.2 min.", "r²SCAN+U relaxation (10 atoms, 162 k-points, spin-polarised, 6 steps): 13 s on 16 vCPUs (AMD EPYC).", "r²SCAN+U relaxation (10 atoms, 80 k-points, spin-polarised, 7 steps): 19 s on 4 vCPUs (AMD EPYC).", "r²SCAN+U single point, 6 runs (spin-polarised): from 10 s (10 atoms, 400 k-points) to 34 s (20 atoms, 108 k-points, light settings) on 16 vCPUs (AMD EPYC), summing to 2.3 min.", "r²SCAN+U single point, 10 runs: from 7 s (10 atoms, 4×4×4 k-mesh, spin-polarised, light settings) to 28 s (20 atoms, 81 k-points, spin-polarised, light settings) on 4 vCPUs (AMD EPYC), summing to 2.2 min.", "r²SCAN+U relaxation, 5 runs (spin-polarised): from 21 s (10 atoms, 98 k-points, 8 steps) to 7.1 min (40 atoms, 30 k-points, 10 steps) on 16 vCPUs (Intel Xeon), summing to 11 min.", "r²SCAN+U relaxation (10 atoms, 98 k-points, spin-polarised, 6 steps): 13 s on 4 vCPUs (Intel Xeon).", "r²SCAN+U single point with band energies, 2 runs (10 atoms, 7×7×7 k-mesh, spin-polarised): 2.2 min (bands at 29 k-points) and 3.4 min (bands at 263 k-points) on 4 vCPUs (Intel Xeon).", "Together these used 8.2 vCPU-hours."]}}